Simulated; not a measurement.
{"formula": "YScP2", "space_group": "P4/mmm", "property": "orbital make-up of the electronic states", "method": {"name": "r²SCAN, with Löwdin's projections of the states", "program": "our DFT code", "known_error": "In our tests on 61 crystals, our DFT code and VASP agreed within 0.05 eV on a centre and 1 point on a share nine times in ten, but another choice of orbitals often changes a share by 10 to 60% of itself, and typically moves a centre by 0.1 eV, or by 0.3 for an early metal's d and 0.7 for a metal's p."}, "notes": ["Our DFT code projects the states on free atoms' orbitals, made orthogonal by Löwdin's method, and our own script averages over energy, so counts and shares are approximate.", "A shell's centre is the mean energy of the middle 80% of its filled states, over all its element's atoms, and its marks are the means around their 10% and 90% points. Its count includes its share of the bonds, so a formally empty shell has one too.", "Energies are from the Fermi level, and states are counted down to −17 eV. A shell may have gaps between its marks, so its centre is a mean and needn't be a level. Weight in a distant band can pull a mark far out, and the centre too.", "Densities of states are of both spins, and are converged to about 5%, except beside narrow peaks and in dips. Those at the Fermi level are averaged over about 0.1 eV, so beside a steep edge they take in its tail.", "The rest of the states lies in shells that aren't named, such as most elements' outer s, or in no orbital, as between the atoms. Most metals' empty p shells aren't projected on, so their neighbours' counts and shares take in part of that weight.", "The d shells of Y and Sc are wide enough to take in part of the neighbours' states, so their weight in the filled states and at the Fermi level can be too high."], "values": {"filled_shells": {"Y 4d": {"electrons_per_atom": 2.1, "centre_eV": null, "lower_mark_eV": null, "upper_mark_eV": -1.3}, "Sc 3d": {"electrons_per_atom": 1.7, "centre_eV": null, "lower_mark_eV": null, "upper_mark_eV": -1.2}, "P 3p": {"electrons_per_atom": 4.0, "centre_eV": -2.35, "lower_mark_eV": -3.7, "upper_mark_eV": -1.2}}, "states_at_the_fermi_level_per_eV_per_atom": 0.089, "mean_states_per_eV_per_atom_in_ranges_from_the_fermi_level": {"−1.5 to 0 eV": 0.34, "−0.3 to 0 eV": 0.077, "0 to 0.3 eV": 0.089, "0 to 1.5 eV": 0.21}, "shares_at_the_fermi_level_percent": {"P 3p": 43, "Sc 3d": 29, "Y 4d": 25, "the rest": 3}, "states_at_the_fermi_level_per_eV_per_atom_of_its_element": {"Y 4d": 0.089, "Sc 3d": 0.1, "P 3p": 0.076}}, "structure": {"cell": {"a": 3.904, "c": 5.513}, "sites": [["Y", "1a", 0, 0, 0], ["Sc", "1d", 0.5, 0.5, 0.5], ["P", "1b", 0, 0, 0.5], ["P", "1c", 0.5, 0.5, 0]], "relaxed_in": "r²SCAN", "starting_structure": "a calculated one from the Alexandria database"}, "ground_state": {"method": "r²SCAN", "program": "our DFT code", "energy_above_hull_meV_per_atom": 55, "magnetic_order": "none"}, "notes_on_the_results": {"notes": ["Part of Y 4d lies far down, among the s bands, which pull its lower mark down to −9.6 eV, and can pull its centre too, which comes out at −3.18 eV, so neither is given as a value.", "Part of Sc 3d lies far down, among the s bands, which pull its lower mark down to −6.8 eV, and can pull its centre too, which comes out at −2.28 eV, so neither is given as a value.", "Within 1.5 eV of the Fermi level the density of states, per eV and atom and averaged over about 0.1 eV, is highest (0.89) at the lower end of that range. Within 1.5 eV of the Fermi level it is lowest (0.073) at −0.05 eV."]}, "run_times": {"this_property": ["Our DFT code, r²SCAN single point with density of states (4 atoms, 567 k-points, 3,468-point k-mesh for the density of states): 16 s on 4 vCPUs (AMD EPYC)."]}}